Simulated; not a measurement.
{"formula": "Sc2TiCo3", "space_group": "Cmmm", "property": "optical response and colour of a metal", "method": {"name": "r²SCAN", "program": "dft", "known_error": "In our tests on 21 metals, its reflectance near 633 nm missed the measured one by 4 percentage points in the median, but by 19 to 28 in copper, TiN and AuAl₂, and in an earlier test by 38 in VN."}, "notes": ["The spectrum is that of independent particles, without local fields or spin–orbit coupling. The free electrons' damping isn't calculated, but taken as 0.1 eV. The transitions between bands are smeared by 0.1 eV, and their lifetimes, which would smooth peaks and dips, are left out.", "A reflectance is a flat surface's at normal incidence, and the colour is that of its mirror reflection in daylight. They and ε are means over polarisations. The film is free-standing and has that mean ε, and the sunlight is AM1.5G. The sphere is far smaller than the wavelength, and a value for a range is a mean over photon energy.", "These are the figures of the magnetic order that is given, and can change much with that order. The plasma energy and colour can be far off if the moments are false.", "The lowest plasmon is taken as the first energy at which ε₁ rises through zero with an ε₂ under 2, or under 5 if that zero is sharp. The strongest peak of energy loss can lie far higher. Over 8 eV ε₁ often grazes zero, so the plasmon can be many eV wide, and another zero could have counted. Its energy hasn't been tested against measurement.", "The remaining notes are on the crystal's structure and ground state.", "r²SCAN puts the magnetic metals Cr, Fe and Co too low in energy beside many of their compounds, so one that has been made can seem unstable, most of all where that element is among its competing phases.", "r²SCAN can give a metal moments that are too large, or that the real one lacks, and can choose the wrong order."], "structure": {"cell": {"a": 4.379, "b": 13.116, "c": 3.075}, "sites": [["Sc", "4i", 0, 0.3335, 0], ["Ti", "2a", 0, 0, 0], ["Co", "2c", 0.5, 0, 0.5], ["Co", "4j", 0, 0.1561, 0.5]], "relaxed_in": "r²SCAN", "starting_structure": "a calculated one from the Alexandria database"}, "values": {"unscreened_plasma_energy_of_free_electrons_eV": 4.64, "least_unscreened_plasma_energy_over_polarisations_eV": 4.16, "polarisation_of_plasmon_and_onset": "along c", "lowest_plasmon_eV": 14.4, "interband_onset_eV": null, "reflectance_percent": {"450 nm": 56, "550 nm": 51, "633 nm": 47, "650 nm": 46}, "permittivity_at_633_nm": {"ε1": 13, "ε2": 18}, "interband_ε2": {"0.5 eV": 12, "0.75 eV": 6.5, "1 eV": 11, "1.25 eV": 14, "1.5 eV": 15, "2 eV": 18, "3 eV": 18, "5 eV": 9.4}, "colour_CIELAB": {"L*": 76, "a*": -2, "b*": -5, "C*": 5}, "sunlight_absorbed_by_an_opaque_piece_percent": 49, "daylight_through_a_10_nm_film_percent": 19, "width_of_hyperbolic_range_eV": 0.0, "absorption_of_a_small_sphere_in_water_um2_per_um3": {"400 to 700 nm": 10, "700 to 1350 nm": 6.0}, "mean_interband_ε2_from_800_to_2500_nm": 11}, "ground_state": {"method": "r²SCAN", "program": "dft", "energy_above_hull_meV_per_atom": 7, "magnetic_order": "ferrimagnetic"}, "notes_on_the_results": {"notes": ["The free electrons' plasma energy is 4.64 eV (4.8 along a, 4.2 along b and 4.9 along c). The plasmon is given for light polarised along c, where the crystal conducts best. That polarisation's ε₁ first rises through zero at 0.92 eV, but with an ε₂ of 11 that is too damped to count as a plasmon. The lowest zero that is sharp, or has little loss, is the plasmon at 14.40 eV.", "Up to 8 eV, the mean ε₂ of the transitions between bands has a local peak of 26 at 2.5 eV. For light polarised along c, the ε₂ of the transitions between bands is already over 1 at 0.3 eV, the lowest energy that is looked at, so no onset is given. A clear window, in which it stays under 1 just above the plasmon, is looked for only where the plasmon lies under 5 eV.", "Between 0.5 and 5 eV, a small sphere of it in water absorbs with its most prominent peak at 0.88 eV, where its cross-section for each volume is 9.1 μm² per μm³ and ε is −3.9 + 8.9i for the polarisation that absorbs most. By 5 eV that cross-section has risen further, to 56. The sphere's plasmon needs ε₁ near −3.5 and a small ε₂.", "From 3.12 eV to 3.71 eV, ε₁ is negative for one polarisation and positive for another, and that is the widest of several such stretches. But to count as hyperbolic it has to be larger in size than ε₂ in both, and no such range is 0.05 eV wide. Within that stretch it comes nearest at 3.48 eV, where ε is 1.1 + 15i along a, −0.12 + 16i along b and −2.0 + 14i along c."]}, "run_times": {"this_property": ["r²SCAN single point with independent-particle optics (6 atoms, 972 k-points, 104 bands, k·p interpolation between the k-points, spin-polarised): 3.3 min on 4 vCPUs (AMD EPYC)."]}}